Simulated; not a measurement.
{"material": "amorphous SiO₂/largely crystalline HfO₂ with an oxide layer of C, at 10.9×10¹⁴ cations/cm²", "family": "thinner and thicker dipole layers between amorphous silica and largely crystalline hafnia", "design": {"dopant": "C", "codopant": null, "share": 50, "cations": 12}, "added_cations_1e14_per_cm2": {"C": 10.88}, "method": "Learned potentials made this structure. NEP89 quenched the two films, and PET-MAD relaxed them, and then, with every mass set to 25 u, melted the middle of the stack at 5000 K, held it at 3200 K for 4.5 ps, cooled it to 1400 K in 9 ps and then to 100 K, and relaxed it. r²SCAN at 500 eV (PAW, Γ point, dipole correction) then relaxed it for up to 12 steps, towards 0.12 eV/Å. Atoms tagged 0 stayed where the potentials put them, and those tagged 2 moved as one body. The undoped stacks' and crystalline oxides' values were calculated beforehand in the DFT code, with the same PAW files. A threshold shift is the vacuum step of a blank, which is the same stack with a layer of HfO₂, less this stack's. In trials with C alone, at eight cations a cell, no chain of bonds joined the silica to the hafnia in 12 of 16 cells. The shift of such a cell is that of two separate faces with the oxide between them, and not of a bonded gate stack. About half of the carbon was free CO₂. The blank's layer has as many cations as this one. What HSE06 adds to the blank is taken from a blank with eight. No cell was tested for whether bonds still join the silica to the hafnia.", "check_against_measurements": "At this dose the method failed its check. With La, Al and Y, mean shifts from the blank were 0.37 V off, where predicting no shift gives 0.29, though the three came out in the measured order. From the stack with no layer, which wasn't the check's zero, they were 0.20 V off. The measured values were interpolated or scaled from other doses, and the other elements and quantities are unchecked at this one. No measured shift was compared for C.", "limits": "There is no silicon channel, gate metal or fixed charge, and the layer was put at the interface by hand. The potentials have no explicit long-range electrostatics. PET-MAD's energies favour large dipoles more than r²SCAN's do, so it probably exaggerates differences between layers. The slab's free faces can set its gap. The melt's height is fixed by an assumed volume for each oxide, which the added thickness mostly repeats.", "note": "This is one small glass. Its step scatters from glass to glass by 0.6 to 1.2 V, depending on the layer, so only the mean of many is a prediction. A state's shares are as the DFT code divides it among the atoms, and another division would give other shares.", "zero_of_the_shifts": "The blank only adds HfO₂ to HfO₂, which should shift nothing, yet its vacuum step lies 0.41 ± 0.05 V from that of the stack with no layer, for an unknown cause. So the zero of these shifts is unsure by about that much, and those from the blank were mostly more negative than the measured ones.", "r2SCAN": {"vacuum_step_hafnia_less_silica_eV": -0.195, "slab_gap_eV": 4.188, "highest_filled_state_shares": {"Si": 0.0, "O": 0.95, "Hf": 0.02, "C": 0.03}, "lowest_empty_state_shares": {"Si": 0.0, "O": 0.39, "Hf": 0.57, "C": 0.04}, "threshold_shift_V": -0.545, "largest_force_left_eV_per_angstrom": 0.843, "dopants": {"C": {"effective_coordination_number": 2.21, "oxygen_bond_angstrom": 1.19, "share_of_its_oxygens_on_Si": 0.0, "share_of_its_oxygens_on_Hf": 0.41}}, "Si_O_Si_bridges": 48, "oxygens_on_one_Si": 0, "O_O_bonds": 0}, "structure_from_the_learned_potentials": {"cell_angstrom": [10.5, 10.5, 33.0], "elements": "Si O O Si Si Si Si O O Si Si O Si O O O O O O Si O O Si O O O O Si O Si O Si O O O O O O Si O O O Si O Si O Si Si O Si O Si Si O O Si O O O O O O O Si O Si O O O O O O O O O O Hf O O O O O O Hf Hf O Hf Hf Hf Hf O Hf O O Hf Hf Hf O O O O O O Hf Hf O O O O O O O Hf O O Hf O O O O O Hf O Hf O O O O O O O Hf O Hf O Hf Hf O O O Hf O Hf Hf O C O O C C C O C O O O O O C O O O C O O O O O O O O C O O C O C O C C", "tags": "111001111100101010001101100110101000101010111000011100101001101101110101111211211211111112111211211121221121112122111221211122121221121121112211111111111111111111111111111111111111", "positions_angstrom": [[0.536, 0.771, 12.75], [4.371, 4.437, 10.607], [3.083, 8.644, 11.804], [3.596, 3.694, 6.543], [5.059, 10.08, 8.363], [7.483, 4.679, 12.092], [1.909, 5.71, 12.673], [9.676, 0.214, 12.057], [0.006, 2.169, 13.429], [1.597, 8.624, 12.459], [6.963, 6.134, 8.131], [6.933, 4.547, 8.421], [9.691, 9.534, 10.934], [4.485, 0.013, 5.153], [8.722, 4.232, 13.068], [4.47, 0.942, 7.667], [1.786, 1.203, 11.816], [0.477, 1.61, 7.81], [4.698, 9.013, 7.216], [1.615, 8.083, 7.002], [9.087, 6.788, 16.845], [10.217, 5.755, 9.293], [4.222, 6.594, 6.496], [10.423, 3.702, 11.176], [7.755, 3.81, 10.736], [10.227, 4.294, 7.152], [6.672, 10.283, 8.53], [4.444, 9.337, 11.29], [3.824, 2.786, 12.59], [5.058, 1.201, 6.15], [7.486, 6.29, 11.812], [3.952, 9.093, 5.752], [9.894, 10.36, 9.575], [4.401, 7.62, 5.216], [2.312, 8.982, 5.793], [0.42, 6.954, 6.93], [1.553, 7.192, 13.209], [8.428, 6.353, 7.428], [4.348, 3.201, 9.542], [5.656, 6.439, 7.239], [0.49, 8.61, 11.256], [4.059, 3.789, 8.091], [3.352, 1.555, 11.638], [3.378, 2.037, 10.092], [7.197, 3.25, 9.331], [4.502, 2.638, 5.699], [7.608, 0.792, 7.631], [0.862, 3.185, 7.627], [8.03, 2.126, 8.502], [7.097, 7.613, 10.945], [1.189, 9.901, 13.438], [0.661, 4.727, 10.149], [9.959, 5.845, 7.669], [2.048, 3.235, 6.527], [8.33, 8.67, 10.97], [10.395, 0.1, 8.064], [6.833, 7.097, 9.433], [1.39, 3.783, 9.054], [3.802, 5.15, 5.895], [4.346, 9.591, 9.696], [4.382, 0.331, 11.946], [8.996, 0.065, 7.202], [0.881, 4.66, 13.4], [4.451, 4.251, 12.226], [0.916, 9.347, 7.803], [10.23, 3.666, 12.796], [5.802, 2.5, 9.614], [5.772, 8.41, 11.541], [6.688, 1.162, 6.315], [1.656, 5.613, 11.062], [2.917, 7.122, 7.411], [4.501, 4.405, 20.079], [4.02, 10.469, 23.869], [9.203, 5.016, 22.822], [1.642, 0.973, 23.617], [6.799, 0.311, 27.847], [8.701, 8.274, 22.157], [3.638, 1.935, 21.169], [8.729, 6.087, 26.207], [9.124, 7.604, 24.062], [3.795, 5.117, 22.948], [9.993, 4.047, 25.466], [2.14, 2.62, 15.517], [6.06, 10.312, 23.011], [2.705, 7.012, 22.597], [7.466, 3.215, 20.444], [9.838, 0.505, 21.496], [7.902, 5.176, 21.288], [0.243, 2.423, 24.325], [5.327, 5.888, 26.716], [10.154, 9.604, 22.997], [5.626, 2.352, 24.973], [2.273, 8.838, 22.037], [3.64, 9.479, 26.675], [2.873, 0.33, 22.115], [10.357, 5.941, 24.824], [7.666, 7.666, 25.501], [6.132, 1.919, 22.949], [1.737, 6.48, 20.794], [3.966, 2.653, 23.755], [6.712, 4.889, 27.691], [2.046, 2.051, 18.611], [0.432, 7.588, 25.971], [5.559, 9.93, 26.656], [5.6, 6.534, 23.137], [6.514, 8.441, 23.844], [7.473, 2.754, 25.757], [6.332, 6.088, 24.971], [7.899, 3.43, 15.85], [3.688, 7.496, 24.334], [2.051, 2.55, 25.592], [0.763, 6.59, 23.072], [2.804, 0.622, 25.419], [6.125, 7.958, 26.827], [9.447, 6.626, 20.857], [4.912, 8.525, 19.987], [7.154, 6.974, 21.91], [6.445, 0.343, 25.04], [4.685, 4.174, 25.694], [4.866, 9.979, 21.426], [3.573, 6.619, 27.219], [2.902, 4.134, 24.671], [4.491, 7.282, 21.582], [1.386, 8.522, 20.118], [8.608, 9.345, 26.118], [9.952, 0.879, 25.562], [7.426, 1.222, 16.38], [8.964, 2.474, 27.796], [3.124, 8.854, 19.312], [1.9, 5.713, 25.184], [4.52, 1.365, 26.243], [9.045, 7.634, 19.029], [5.909, 9.73, 18.422], [8.241, 1.003, 26.677], [9.73, 9.054, 20.456], [10.249, 9.368, 24.971], [8.366, 4.13, 26.892], [9.126, 1.782, 19.958], [1.249, 3.924, 23.203], [9.686, 2.001, 22.731], [2.523, 7.746, 25.974], [1.518, 9.677, 25.723], [0.413, 5.112, 21.708], [4.781, 3.233, 22.065], [4.53, 1.04, 15.823], [7.654, 2.331, 16.117], [3.159, 5.133, 18.342], [7.851, 10.129, 22.05], [4.312, 0.026, 15.309], [6.365, 5.9, 18.614], [7.048, 9.274, 18.682], [5.493, 6.782, 19.0], [0.028, 0.705, 16.753], [0.336, 10.1, 16.585], [6.004, 4.317, 12.678], [4.083, 9.514, 14.789], [2.952, 4.788, 15.622], [9.512, 3.967, 20.338], [3.873, 4.808, 19.176], [7.603, 6.011, 19.222], [1.209, 0.227, 20.786], [8.076, 9.192, 17.933], [2.551, 3.703, 15.563], [6.144, 4.995, 17.845], [6.252, 4.704, 22.368], [0.604, 6.954, 15.713], [3.483, 5.358, 12.914], [5.948, 7.644, 16.195], [7.172, 8.668, 19.861], [1.585, 3.559, 20.303], [6.793, 6.0, 14.8], [7.578, 9.742, 13.974], [8.212, 8.818, 14.28], [0.41, 7.687, 18.589], [10.119, 6.889, 16.283], [10.223, 1.809, 16.932], [1.806, 2.768, 19.472], [6.938, 0.154, 13.662], [6.359, 6.813, 15.498], [8.689, 2.934, 20.232]]}, "structure_after_r2SCAN": {"cell_angstrom": [10.5, 10.5, 33.0], "elements": "Si O O Si Si Si Si O O Si Si O Si O O O O O O Si O O Si O O O O Si O Si O Si O O O O O O Si O O O Si O Si O Si Si O Si O Si Si O O Si O O O O O O O Si O Si O O O O O O O O O O Hf O O O O O O Hf Hf O Hf Hf Hf Hf O Hf O O Hf Hf Hf O O O O O O Hf Hf O O O O O O O Hf O O Hf O O O O O Hf O Hf O O O O O O O Hf O Hf O Hf Hf O O O Hf O Hf Hf O C O O C C C O C O O O O O C O O O C O O O O O O O O C O O C O C O C C", "tags": "111001111100101010001101100110101000101010111000011100101001101101110101111211211211111112111211211121221121112122111221211122121221121121112211111111111111111111111111111111111111", "positions_angstrom": [[0.564, 0.755, 12.777], [4.372, 4.431, 10.635], [3.116, 8.624, 11.832], [3.596, 3.694, 6.543], [5.059, 10.08, 8.363], [7.483, 4.677, 12.097], [1.903, 5.689, 12.699], [9.714, 0.185, 12.073], [-0.004, 2.156, 13.424], [1.623, 8.603, 12.475], [6.963, 6.134, 8.131], [6.933, 4.547, 8.421], [9.726, 9.518, 10.939], [4.485, 0.013, 5.153], [8.713, 4.215, 13.074], [4.47, 0.942, 7.667], [1.816, 1.196, 11.852], [0.477, 1.61, 7.81], [4.698, 9.013, 7.216], [1.615, 8.083, 7.002], [9.336, 6.691, 17.543], [10.223, 5.752, 9.294], [4.222, 6.594, 6.496], [10.42, 3.705, 11.18], [7.74, 3.808, 10.74], [10.227, 4.294, 7.152], [6.672, 10.283, 8.53], [4.466, 9.322, 11.293], [3.858, 2.765, 12.61], [5.058, 1.201, 6.15], [7.503, 6.289, 11.829], [3.952, 9.093, 5.752], [9.913, 10.351, 9.581], [4.401, 7.62, 5.216], [2.312, 8.982, 5.793], [0.42, 6.954, 6.93], [1.556, 7.176, 13.24], [8.428, 6.353, 7.428], [4.344, 3.208, 9.551], [5.656, 6.439, 7.239], [0.53, 8.599, 11.258], [4.059, 3.789, 8.091], [3.377, 1.544, 11.651], [3.38, 2.041, 10.109], [7.191, 3.25, 9.33], [4.502, 2.638, 5.699], [7.608, 0.792, 7.631], [0.862, 3.185, 7.627], [8.03, 2.126, 8.502], [7.124, 7.607, 10.948], [1.219, 9.877, 13.452], [0.664, 4.726, 10.155], [9.959, 5.845, 7.669], [2.048, 3.235, 6.527], [8.374, 8.642, 10.974], [10.395, 0.1, 8.064], [6.848, 7.084, 9.441], [1.39, 3.783, 9.054], [3.802, 5.15, 5.895], [4.351, 9.586, 9.699], [4.41, 0.318, 11.95], [8.996, 0.065, 7.202], [0.878, 4.638, 13.416], [4.456, 4.245, 12.259], [0.916, 9.347, 7.803], [10.226, 3.653, 12.802], [5.796, 2.502, 9.61], [5.804, 8.412, 11.527], [6.688, 1.162, 6.315], [1.657, 5.602, 11.083], [2.917, 7.122, 7.411], [4.913, 4.318, 20.736], [4.421, 10.418, 24.614], [9.581, 4.939, 23.563], [2.042, 0.916, 24.369], [7.183, 0.255, 28.595], [9.134, 8.198, 22.891], [4.024, 1.869, 21.92], [9.113, 6.031, 26.954], [9.506, 7.545, 24.817], [4.174, 5.057, 23.688], [10.377, 3.991, 26.213], [2.165, 1.727, 15.309], [6.451, 10.244, 23.764], [3.084, 6.934, 23.332], [7.879, 3.145, 21.167], [10.231, 0.44, 22.241], [8.278, 5.117, 22.043], [0.628, 2.359, 25.083], [5.711, 5.832, 27.464], [10.557, 9.529, 23.737], [6.01, 2.296, 25.72], [2.686, 8.76, 22.75], [4.024, 9.423, 27.422], [3.268, 0.262, 22.859], [10.741, 5.884, 25.579], [8.05, 7.61, 26.248], [6.504, 1.85, 23.691], [2.118, 6.408, 21.53], [4.347, 2.598, 24.506], [7.095, 4.833, 28.438], [2.438, 1.99, 19.351], [0.815, 7.532, 26.718], [5.943, 9.874, 27.404], [5.983, 6.466, 23.895], [6.862, 8.386, 24.621], [7.857, 2.698, 26.505], [6.716, 6.024, 25.715], [8.348, 3.924, 16.144], [4.066, 7.433, 25.07], [2.435, 2.494, 26.339], [1.136, 6.529, 23.809], [3.187, 0.566, 26.167], [6.509, 7.902, 27.574], [9.827, 6.565, 21.597], [5.298, 8.45, 20.749], [7.559, 6.91, 22.707], [6.829, 0.287, 25.787], [5.069, 4.118, 26.441], [5.251, 9.901, 22.179], [3.957, 6.563, 27.966], [3.287, 4.078, 25.431], [4.883, 7.201, 22.314], [1.786, 8.452, 20.836], [8.992, 9.289, 26.866], [10.336, 0.823, 26.31], [7.768, 1.732, 16.678], [9.348, 2.418, 28.544], [3.526, 8.752, 20.026], [2.284, 5.657, 25.932], [4.904, 1.309, 26.991], [9.445, 7.56, 19.761], [6.328, 9.713, 19.226], [8.625, 0.947, 27.425], [10.154, 8.983, 21.185], [10.634, 9.308, 25.724], [8.75, 4.074, 27.639], [9.561, 1.734, 20.695], [1.628, 3.87, 23.958], [10.073, 1.925, 23.481], [2.907, 7.69, 26.722], [1.902, 9.621, 26.47], [0.795, 5.037, 22.457], [5.158, 3.167, 22.816], [4.739, 0.534, 15.994], [8.049, 2.834, 16.417], [3.616, 4.956, 18.922], [8.253, 10.048, 22.794], [4.634, -0.418, 15.342], [6.782, 5.869, 19.295], [7.452, 9.223, 19.481], [5.896, 6.734, 19.691], [0.29, 1.221, 17.706], [0.565, 10.597, 17.763], [6.009, 4.345, 12.712], [4.533, 9.127, 14.686], [3.386, 3.641, 15.76], [9.92, 3.922, 21.084], [4.289, 4.668, 19.806], [7.988, 5.936, 19.964], [1.605, 0.171, 21.542], [8.476, 9.144, 18.716], [2.782, 2.686, 15.527], [6.601, 5.028, 18.443], [6.626, 4.634, 23.098], [0.629, 6.569, 16.074], [3.47, 5.328, 12.96], [6.207, 7.749, 16.79], [7.569, 8.586, 20.642], [2.016, 3.515, 21.048], [6.551, 6.204, 15.108], [7.918, 9.83, 14.377], [8.648, 9.009, 14.756], [0.793, 7.589, 19.303], [10.252, 6.633, 16.808], [10.524, 2.352, 17.647], [2.222, 2.71, 20.222], [7.186, 0.144, 13.997], [6.372, 6.966, 15.953], [9.106, 2.882, 20.968]]}, "run_times": ["melt and quench of 2 cells with the learned potential PET-MAD, 64 runs (180 atoms): 2,877 to 6,051 s each on 4 vCPUs (AMD EPYC, Intel Xeon).", "r²SCAN relaxation, 117 runs (180 atoms): 285 to 1,718 s each on 16 vCPUs (AMD EPYC, Intel Xeon).", "HSE06 single point, 3 runs (180 atoms): 545 to 676 s each on 16 vCPUs (AMD EPYC).", "r²SCAN relaxation, 4 runs (180 atoms): 902 to 1,943 s each on 16 vCPUs (AMD EPYC, Intel Xeon)."]}